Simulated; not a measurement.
{"formula": "LaNiCuGe2", "space_group": "P4/nmm", "property": "Bader charges", "method": {"name": "r²SCAN, with Bader's analysis of the density", "program": "our DFT code", "known_error": "In our tests on over 100 crystals, our DFT code's and VASP's mean charges of an element differed by 0.01 e in the median, and by about 0.3 e at most, in perchlorates, where our DFT code's match a calculation with all the electrons."}, "notes": ["Sites are numbered by element in the order of the structure's list, and are given only where an element's atoms differ by 0.05 e or more.", "A Bader charge is not an oxidation state: in a salt it's usually smaller, and in an alloy it also counts how the atoms share the space.", "Our own script averages the atoms' charges, and gives any maximum of the density on a bond between two like atoms of a non-metal or metalloid to those atoms.", "Electrons between the atoms, as in an electride, count as an atom's unless the density has a maximum there."], "structure": {"origin_choice": 2, "cell": {"a": 4.217, "c": 9.851}, "sites": [["La", "2c", 0.25, 0.25, 0.2516], ["Ni", "2c", 0.25, 0.25, 0.6178], ["Cu", "2a", 0.75, 0.25, 0], ["Ge", "2b", 0.75, 0.25, 0.5], ["Ge", "2c", 0.25, 0.25, 0.8631]], "relaxed_in": "r²SCAN", "starting_structure": "a calculated one from the Open Quantum Materials Database"}, "values": {"mean_charges_e": {"La": 1.54, "Ni": -0.48, "Cu": -0.19, "Ge": -0.43}, "charges_of_unlike_sites_e": {"Ge1": -0.25, "Ge2": -0.62}, "mean_basin_volumes_Å3": {"La": 20.8, "Ni": 14.6, "Cu": 14.8, "Ge": 18.7}}, "ground_state": {"method": "r²SCAN", "program": "our DFT code", "energy_above_hull_meV_per_atom": 0, "magnetic_order": "none"}, "run_times": {"this_property": ["Our DFT code, r²SCAN single point with Bader charges (10 atoms, 486 k-points): 31 s on 4 vCPUs (AMD EPYC)."]}}